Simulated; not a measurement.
{"fragment": "Ir(CH3NC(CH3)NCH2)(CO)2", "formula": "IrC6H8N2O2", "face": "IrAl(110)", "about": "Part of a network of reactions for the thermal atomic layer deposition of IrAl on itself. The slab was cut from the crystal at rev-vdW-DF2's lattice (a = 3.006 Å), and is 6.5 Å thick, with its lowest 50% of atoms held and Al and Ir outermost. In rev-vdW-DF2 it had the lowest surface energy, by only 1 to 3%, of 8 endings of 5 low-index faces that aren't polar, each in its smallest cell, at chemical potentials midway between those of the film's equilibria with its two neighbouring solids. In rev-vdW-DF2's tests of this slab with Cl, CO and an adatom, a finer k-mesh than the energies' moved an energy of adsorption by up to 0.04 eV (2.2%), a wider cell (where the site was the same) by 0.02 eV (1.0%), and more held layers by 0.08 eV (4.1%), where the percentages are of those energies' mean size.", "method": "Plane-wave PAW DFT. rev-vdW-DF2 made the structures and vibrations, from starts that learned potentials proposed, and r²SCAN+rVV10, optB88-vdW and RPBE are single points on those structures. optB88-vdW is close kin to rev-vdW-DF2, so their agreement shows little, and RPBE has no dispersion, so it binds large fragments too weakly. A star marks what is adsorbed. Each fragment is alone in its cell on a clean face, where a film that grows is crowded and rough. Energies are electronic, with no zero-point energy unless they say so. The slab is Al56Ir56, with its lowest 56 atoms held, in a cell of 1.79 nm² by 25 Å, with a dipole correction. Its k-mesh is 2×2 shifted for structures and 2×2 shifted for energies, which are extrapolated from a Gaussian smearing of 0.2 eV. Each energy had a search for lower electronic states. rev-vdW-DF2's also tested for a magnet, and the other methods have spin only where it found one. Free molecules and solids were relaxed in rev-vdW-DF2 too, in cells and meshes of their own, and each method has one cutoff for them and the slab. Atoms count as bonded within 1.22 times the sum of their covalent radii plus 0.1 Å, and hollows of different stacking aren't told apart. Wavenumbers are with the slab held still, so by the reduced mass the stretch of a bond to one of its atoms is too low, by up to about half where that atom is much the lighter.", "search": "The learned potential PET-MAD relaxed 112 starts, which were made by docking it at random sites. It then tried 96 changes to the lowest. Another learned potential relaxed 144 more starts. DFT relaxed 4 of the proposed structures.", "known_errors": ["Against 9 binding energies of H, O and small molecules on Ru, Rh and Ir, derived from measurements, the mean absolute error was 0.33 eV (29% of the mean size) in rev-vdW-DF2, 0.49 (43%) in r²SCAN+rVV10, 0.33 (29%) in optB88-vdW and 0.29 (25%) in RPBE. In rev-vdW-DF2, all of them were too strong. RPBE's error is mostly that of NH₃ and two alkanes, which it binds too weakly or not at all. In rev-vdW-DF2, 7 differences between them of over 0.2 eV (0.61 on average) were 25% off, and 100% had the right sign. So rev-vdW-DF2 missed our pass mark (0.2 eV and 25%, with differences under 50% off and 85% right in sign). Trends between faces are barely tested. No measured case had a halogen, a precursor or a large ligand, or was on Mo or a compound.", "In all 26 whole reactions that were checked against tabulated enthalpies (of metal halides, carbonyls and RuO₄), all four methods put the way from the gaseous precursor to the film too far uphill, by a mean 1.6 to 1.9 eV a molecule (47% to 57% of the mean size). Their spread doesn't show this error, and how it's shared among the steps is unknown.", "A random 75 early fragments were searched again, about three times as hard and from another seed. In rev-vdW-DF2 that found a state over 0.1 eV lower (3% of a mean formation energy) in 6 of them, by at most 0.8 eV. The larger ones among them had had about 50 to 65 starts on PET-MAD, where later ones have 112."], "first_starts_that_became_something_else_on_PET-MAD": {"Ir(CH3NC(CH3)NCH2)(CO)* + CO*": 7, "Ir(CO)2* + CH3NC(CH3)NCH2*": 6}, "formation_energy_eV": {"reaction": "Ir(solid) + 6 CH4(g) + 2 NH3(g) + 2 H2O(g) → Ir(CH3NC(CH3)NCH2)(CO)2* + 13 H2(g)", "rev-vdW-DF2": 6.55, "r²SCAN+rVV10": 7.39, "optB88-vdW": 6.31, "RPBE": 9.13, "range": "2.82 eV, 38% of their mean size (1.08 eV without RPBE)", "signs": "agree"}, "in_rev-vdW-DF2": {"bonded": "Ir to 1 Al and 2 Ir; C to 1 Ir (×3)", "bonds_to_the_slab_Å": {"Ir1–Al(s)": [2.42], "Ir1–Ir(s)": [2.76, 2.84], "C2–Ir(s)": [2.24], "C16–Ir(s)": [1.99], "C18–Ir(s)": [2.0]}, "own_bonds_Å": {"Ir1–N5": 2.12, "C2–N5": 1.43, "N5–C6": 1.34, "C6–C7": 1.48, "Ir1–N11": 2.02, "C6–N11": 1.34, "N11–C12": 1.45, "Ir1–C16": 2.06, "C16–O17": 1.19, "Ir1–C18": 2.04, "C18–O19": 1.19}, "bader_charge_e": -0.81, "bader_charges_e": {"Ir1": 0.22, "C2": 0.23, "N5": -1.1, "C6": 1.0, "C7": 0.01, "N11": -1.1, "C12": 0.35, "C16": 0.76, "O17": -1.1, "C18": 0.78, "O19": -1.09}, "work_function_eV": {"clean": 5.18, "with_it": 4.8}, "d_band_centre_of_the_bonded_atoms_when_clean_eV": -1.7, "largest_move_of_a_slab_atom_Å": 0.24, "wavenumbers_cm-1": "55 63 69 77 87 93 108 112 125 142 162 199 218 228 253 290 318 368 401 420 433 452 464 484 520 531 565 583 706 799 920 993 1018 1079 1108 1136 1183 1214 1337 1371 1404 1412 1426 1439 1443 1469 1496 1772 1790 2893 2902 2943 2968 2991 3005 3036 3051", "poses_and_their_eV_above_it_on_the_structures_mesh": [["Ir to 1 Al and 2 Ir; C to 1 Ir (×3)", 0.0], ["Ir to 2 Al and 1 Ir; C to 1 Ir (×2); N to 1 Al", 0.03], ["Ir to 2 Al and 1 Ir; C to 1 Ir (×3); N to 1 Al; N to 1 Ir", 0.16], ["Ir to 1 Al and 2 Ir; C to 1 Ir (×2); N to 1 Al and 1 Ir", 0.25]], "structure_Å": "Ir1 0.00 0.00 1.96; C2 3.07 -1.04 2.09; H3 3.62 -1.88 2.56; H4 3.66 -0.13 2.26; N5 1.78 -0.90 2.69; C6 1.09 -1.89 3.25; C7 1.64 -3.20 3.69; H8 1.00 -3.67 4.45; H9 2.66 -3.10 4.09; H10 1.68 -3.88 2.82; N11 -0.21 -1.55 3.24; C12 -1.30 -2.35 3.76; H13 -1.09 -2.68 4.79; H14 -1.49 -3.24 3.13; H15 -2.21 -1.74 3.78; C16 -2.01 0.49 1.93; O17 -2.73 0.70 2.85; C18 0.59 1.96 1.96; O19 0.79 2.65 2.90; Al(s) 0.72 -0.83 -0.19; Ir(s) 0.60 1.92 -0.04; Ir(s) -1.87 0.27 -0.04; Ir(s) 3.17 -1.57 -0.08"}, "run_times": ["a search for a fragment's poses with the learned potential PET-MAD (131 atoms): 1,591 s on 16 vCPUs (Intel Xeon).", "relaxations with a learned potential, and not DFT (131 atoms): 43 s on one shared H100.", "rev-vdW-DF2 relaxation of a slab, 5 runs (112 to 131 atoms): 81 to 1,159 s each on 16 vCPUs (AMD EPYC, Intel Xeon).", "rev-vdW-DF2 single point on a slab, with a search for lower electronic states, 4 runs (112 to 131 atoms): 57 to 1,685 s each on 16 vCPUs (AMD EPYC, Intel Xeon).", "r²SCAN+rVV10 single point on a slab, with a search for lower electronic states, 2 runs (112 to 131 atoms): 167 to 245 s each on 16 vCPUs (AMD EPYC).", "optB88-vdW single point on a slab, with a search for lower electronic states, 2 runs (112 to 131 atoms): 49 to 75 s each on 16 vCPUs (AMD EPYC).", "RPBE single point on a slab, with a search for lower electronic states, 2 runs (112 to 131 atoms): 41 to 50 s each on 16 vCPUs (AMD EPYC).", "rev-vdW-DF2 force constants of an adsorbate by finite differences in the DFT code, 4 runs (131 atoms): 705 to 793 s each on 16 vCPUs (AMD EPYC)."]}